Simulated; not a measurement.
{"step": "SiClI2* → SiClI* + I*", "face": "Ti₅Si₃(0001)", "about": "Part of a network of reactions for the thermal atomic layer deposition of Ti5Si3 on itself. The slab was cut from the crystal at rev-vdW-DF2's lattice (a = 7.444, c = 5.105 Å), and is 7.7 Å thick, with its lowest 53% of atoms held and Si and Ti outermost. In rev-vdW-DF2 it had the lowest surface energy of 13 endings of 3 low-index faces that aren't polar, each in its smallest cell, at chemical potentials midway between those of the film's equilibria with its two neighbouring solids. It's a magnet in rev-vdW-DF2, with up to 0.3 μB on an atom, and the learned potentials that proposed its structures take no spin. In rev-vdW-DF2's tests of this slab with Cl, CO and an adatom, a finer k-mesh than the energies' moved an energy of adsorption by up to 0.005 eV (0.2%), and more held layers by 0.08 eV (3.8%), where the percentages are of those energies' mean size. The moments lie in the slab's held underside, and the calculated crystal has none. They vary by a few μB a cell with the method and the k-mesh, at little cost in energy. r²SCAN+rVV10 would make the clean slab a stronger magnet, and 10 meV an atom lower than without spin, but that state isn't used.", "method": "Plane-wave PAW DFT in our DFT code. rev-vdW-DF2 made the structures and vibrations, from starts that learned potentials proposed, and r²SCAN+rVV10, optB88-vdW and RPBE are single points on those structures. optB88-vdW is close kin to rev-vdW-DF2, so their agreement shows little, and RPBE has no dispersion, so it binds large fragments too weakly. A star marks what is adsorbed. Each fragment is alone in its cell on a clean face, where a film that grows is crowded and rough. Energies are electronic, with no zero-point energy unless they say so. The slab is Ti54Si36, with its lowest 48 atoms held, in a cell of 1.44 nm² by 25 Å, with a dipole correction. Its k-mesh is 2×2 shifted for structures and 3×3 shifted for energies, which are extrapolated from a Gaussian smearing of 0.2 eV. Each energy had a search for lower electronic states. rev-vdW-DF2's also tested for a magnet, and the other methods have spin only where it found one. Wavenumbers are with the slab held still, so by the reduced mass the stretch of a bond to one of its atoms is too low, by up to about half where that atom is much the lighter. Reactants and products are each at their lowest found, and apart, from runs that aren't among those timed here. Atoms count as bonded within 1.22 times the sum of their covalent radii plus 0.1 Å, and hollows of different stacking aren't told apart.", "search": "The learned potential PET-MAD began 18 scans and 40 guesses with the bonds half made, and refined the lowest, which it also tried at 24 other places. Another learned potential climbed from 32 copies of the lowest tops. DFT tried 2 of the lowest paths, and a lower one may exist. Moves between sites and conformers are taken to be faster than the step. One calculator jumped between all these structures, which is the likely cause of any warning on its trajectory's energy.", "known_errors": ["Against 15 barriers of small molecules on Ru, Rh, Ir and NiAl, derived from measurements (three are those of functionals that match molecular beams, one of them RPBE), the mean absolute error was 0.41 eV (46% of the mean size) in rev-vdW-DF2, 0.50 (55%) in r²SCAN+rVV10, 0.35 (39%) in optB88-vdW and 0.16 (18%) in RPBE. On average rev-vdW-DF2 put the 7 from the gas 0.56 eV (77%) too low, the 5 splittings on the surface 0.29 eV (31%) too low and the 3 recombinations 0.28 eV (22%) too high. In rev-vdW-DF2, 29 differences between them of over 0.2 eV (0.87 on average) were 58% off, and 86% had the right sign. So rev-vdW-DF2 missed our pass mark (0.2 eV and 25%, with differences under 50% off and 85% right in sign). RPBE met it. Trends between faces are barely tested. No measured case had a halogen, a precursor or a large ligand, or was on Mo or a silicide.", "A random 162 steps were searched again on PET-MAD alone, about three times as hard and from another seed. In rev-vdW-DF2 its top was over 0.1 eV lower (about 14% of a typical barrier) in 24, and that much higher in 11. Only 10 of the lower ones were converged saddles that lead to the products, and those were at most 0.5 eV lower.", "As a test of the program alone, VASP made r²SCAN+rVV10 single points on the same structures for 1099 steps of smaller fragments without spin. Its barriers differed from our DFT code's by a mean 0.004 eV (0.6% of their mean size), and by at most 0.03."], "outcome": "The top is a saddle that was converged on DFT's forces, with a negative curvature along its mode. DFT relaxations from its two sides gave the structures before and after it. Those could stop at 0.05 eV/Å, so either may be a shelf and no true minimum.", "top_above_the_reactants_eV": {"rev-vdW-DF2": 0.6, "r²SCAN+rVV10": 0.71, "optB88-vdW": 0.56, "RPBE": 0.61, "range": "0.15 eV, 24% of their mean size (0.15 eV without RPBE)"}, "reaction_energy_eV": {"rev-vdW-DF2": -1.47, "r²SCAN+rVV10": -1.52, "optB88-vdW": -1.47, "RPBE": -1.35, "range": "0.17 eV, 12% of their mean size (0.05 eV without RPBE)", "signs": "agree"}, "rates": {"about": "By transition-state theory, at kT/h over the highest in free energy of the top and the two sides, with no tunnelling, diffusion or count of equivalent paths. Where two fragments meet, a constant is per site, and is to be multiplied by both coverages. The adsorbate's atoms vibrate harmonically on a rigid slab, with imaginary modes and those under 50 cm⁻¹ raised to that, which understates the entropy of what is loosely bound.", "°C": [200, 300, 400], "forward": {"rev-vdW-DF2_zero_point_change_to_the_top_eV": -0.01, "rev-vdW-DF2_prefactor_over_the_top_at_300_°C_per_s": "2.6e+12", "log10_rate_constant_per_s": {"rev-vdW-DF2": [6.2, 7.3, 8.1], "r²SCAN+rVV10": [4.9, 6.2, 7.2], "optB88-vdW": [6.6, 7.6, 8.4], "RPBE": [6.1, 7.2, 8.0], "range": [1.7, 1.4, 1.2], "range_without_RPBE": [1.7, 1.4, 1.2]}}, "backward": {"rev-vdW-DF2_zero_point_change_to_the_top_eV": -0.01, "rev-vdW-DF2_prefactor_over_the_top_at_300_°C_per_s": "3.6e+12", "log10_rate_constant_per_s": {"rev-vdW-DF2": [-9.4, -5.6, -2.9], "r²SCAN+rVV10": [-11.1, -7.0, -4.1], "optB88-vdW": [-8.9, -5.2, -2.5], "RPBE": [-8.2, -4.6, -2.0], "range": [2.9, 2.4, 2.1], "range_without_RPBE": [2.2, 1.8, 1.6]}}}, "in_rev-vdW-DF2": {"apart": {"SiClI2*": "Cl to 1 Ti; Si to 3 Ti; I to 1 Ti (×2)", "SiClI*": "Cl to 1 Ti; Si to 3 Ti; I to 1 Ti", "I*": "I to 3 Ti"}, "along_the_path": {"before": {"eV_against_the_top_on_the_structures_mesh": -0.6, "parting_Si2–I3_Å": 2.58, "bonded": "Cl to 1 Ti; Si to 3 Ti; I to 1 Ti (×2)"}, "top": {"eV_against_the_top_on_the_structures_mesh": 0.0, "parting_Si2–I3_Å": 4.02, "bonded": "Cl to 1 Ti; Si to 3 Ti; I to 1 Si and 1 Ti; I to 1 Ti"}, "after": {"eV_against_the_top_on_the_structures_mesh": -2.08, "parting_Si2–I3_Å": 7.05, "bonded": "Cl to 1 Ti; Si to 3 Ti; I to 3 Ti; I to 1 Ti"}}, "at_the_top": {"bonds_to_the_slab_Å": {"Cl1–Ti(s)": [2.52], "Si2–Ti(s)": [2.43, 2.69, 2.71], "I3–Si(s)": [2.79], "I3–Ti(s)": [3.16], "I4–Ti(s)": [2.9]}, "own_bonds_Å": {"Cl1–Si2": 2.22, "Si2–I4": 2.6}, "bader_charge_e": -1.36, "bader_charges_e": {"Cl1": -0.71, "Si2": 0.2, "I3": -0.43, "I4": -0.42}, "work_function_eV": {"clean": 4.54, "with_it": 4.75}, "d_band_centre_of_the_bonded_atoms_when_clean_eV": 0.95, "moment_of_the_cell_μB": {"clean": 2.07, "with_it": 2.66}, "largest_move_of_a_slab_atom_Å": 0.35, "wavenumbers_cm-1": "21i 29 42 58 82 95 106 146 184 208 288 386", "structure_Å": "Cl1 0.00 0.00 2.44; Si2 -1.69 -1.24 1.73; I3 -2.67 -5.10 2.31; I4 -3.62 0.15 2.79; Ti(s) -0.15 0.01 -0.08; Ti(s) -1.78 -3.03 0.09; Ti(s) -3.31 -0.04 -0.08; Si(s) -1.69 -5.59 -0.25"}}, "doubts": ["Some of these results are doubtful; see the notes after them."], "notes_on_the_results": {"doubts": ["SiClI2* has no spin in r²SCAN+rVV10, which would make the slab a stronger magnet. Its energy includes rev-vdW-DF2's change with spin less the clean slab's, of -0.01 eV.", "SiClI2* had the program's warning on its electronic state: unconfirmed state.", "SiClI* has no spin in r²SCAN+rVV10, which would make the slab a stronger magnet. Its energy includes rev-vdW-DF2's change with spin less the clean slab's, of -0.01 eV.", "SiClI* had the program's warning on its electronic state: unconfirmed state.", "I* has no spin in r²SCAN+rVV10, which would make the slab a stronger magnet. Its energy includes rev-vdW-DF2's change with spin less the clean slab's, of -0.03 eV.", "I* had the program's warning on its electronic state: unconfirmed state.", "The top has no spin in r²SCAN+rVV10, which would make the slab a stronger magnet. Its energy includes rev-vdW-DF2's change with spin less the clean slab's, of -0.02 eV.", "The top had the program's warning on its electronic state: unconfirmed state."]}, "run_times": ["a search for a fragment's poses with the learned potential PET-MAD (94 atoms): 716 s on 16 vCPUs (Intel Xeon).", "a search for a step's saddles with the learned potential PET-MAD (94 atoms): 1,000 s on 16 vCPUs (Intel Xeon).", "rev-vdW-DF2 search for a saddle and its ends in our DFT code, with the learned potential PET-MAD choosing the steps, 2 runs (94 atoms): 3,359 to 8,118 s each on 16 vCPUs (Intel Xeon).", "rev-vdW-DF2 relaxation of a slab in our DFT code (90 atoms): 360 s on 16 vCPUs (AMD EPYC).", "rev-vdW-DF2 single point on a slab in our DFT code, with a search for lower electronic states, 5 runs (90 to 94 atoms): 38 to 9,352 s each on 16 vCPUs (AMD EPYC, Intel Xeon).", "r²SCAN+rVV10 single point on a slab in our DFT code, with a search for lower electronic states, 2 runs (90 to 94 atoms): 334 to 470 s each on 16 vCPUs (Intel Xeon).", "optB88-vdW single point on a slab in our DFT code, with a search for lower electronic states, 2 runs (90 to 94 atoms): 889 to 2,409 s each on 16 vCPUs (AMD EPYC, Intel Xeon).", "RPBE single point on a slab in our DFT code, with a search for lower electronic states, 2 runs (90 to 94 atoms): 645 to 1,175 s each on 16 vCPUs (AMD EPYC).", "searches for saddles and their ends with a learned potential, and not DFT (94 atoms): 7 s on one shared H100.", "rev-vdW-DF2 relaxation of a held top in our DFT code, with the learned potential PET-MAD choosing the steps (94 atoms): 388 s on 16 vCPUs (Intel Xeon).", "rev-vdW-DF2 force constants of an adsorbate by finite differences in our DFT code (94 atoms): 1,268 s on 16 vCPUs (Intel Xeon)."]}